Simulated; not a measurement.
{"formula": "TaMo3Ga2C2", "space_group": "P3m1", "property": "optical response and colour of a metal", "method": {"name": "r²SCAN", "program": "dft", "known_error": "In our tests on 21 metals, its reflectance near 633 nm missed the measured one by 4 percentage points in the median, but by 19 to 28 in copper, TiN and AuAl₂, and in an earlier test by 38 in VN."}, "notes": ["The spectrum is that of independent particles, without local fields or spin–orbit coupling. The free electrons' damping isn't calculated, but taken as 0.1 eV. The transitions between bands are smeared by 0.1 eV, and their lifetimes, which would smooth peaks and dips, are left out.", "A reflectance is a flat surface's at normal incidence, and the colour is that of its mirror reflection in daylight. They and ε are means over polarisations. The film is free-standing and has that mean ε, and the sunlight is AM1.5G. The sphere is far smaller than the wavelength, and a value for a range is a mean over photon energy. The dip is the lowest clear local minimum from 390 to 750 nm, and its place is only rough.", "The lowest plasmon is taken as the first energy at which ε₁ rises through zero with an ε₂ under 2, or under 5 if that zero is sharp. The strongest peak of energy loss can lie far higher. Over 8 eV ε₁ often grazes zero, so the plasmon can be many eV wide, and another zero could have counted. Its energy hasn't been tested against measurement."], "values": {"unscreened_plasma_energy_of_free_electrons_eV": 4.65, "least_unscreened_plasma_energy_over_polarisations_eV": 2.57, "polarisation_of_plasmon_and_onset": "across c", "lowest_plasmon_eV": 22.38, "interband_onset_eV": null, "reflectance_percent": {"450 nm": 48, "550 nm": 44, "633 nm": 54, "650 nm": 55}, "permittivity_at_633_nm": {"ε1": 0.17, "ε2": 17}, "dip_in_reflectance": {"wavelength_nm": 530, "reflectance_percent": 44}, "interband_ε2": {"0.5 eV": 39, "0.75 eV": 33, "1 eV": 44, "1.25 eV": 38, "1.5 eV": 24, "2 eV": 16, "3 eV": 19, "5 eV": 8.9}, "colour_CIELAB": {"L*": 74, "a*": 7, "b*": -1, "C*": 7}, "sunlight_absorbed_by_an_opaque_piece_percent": 43, "daylight_through_a_10_nm_film_percent": 30, "width_of_hyperbolic_range_eV": 0.0, "absorption_of_a_small_sphere_in_water_um2_per_um3": {"400 to 700 nm": 13, "700 to 1350 nm": 4.7}, "mean_interband_ε2_from_800_to_2500_nm": 36}, "structure": {"cell": {"a": 3.091, "c": 13.057}, "sites": [["Ta", "1a", 0, 0, 0], ["Mo", "1a", 0, 0, 0.3235], ["Mo", "1b", "1/3", "2/3", 0.4986], ["Mo", "1b", "1/3", "2/3", 0.8191], ["Ga", "1a", 0, 0, 0.6582], ["Ga", "1b", "1/3", "2/3", 0.1662], ["C", "1c", "2/3", "1/3", 0.4111], ["C", "1c", "2/3", "1/3", 0.9058]], "relaxed_in": "r²SCAN", "starting_structure": "a calculated one, made by putting other elements into a structure from the Materials Project or the Crystallography Open Database and relaxing it with the learned potential PET-OMat"}, "ground_state": {"method": "r²SCAN", "program": "dft", "energy_above_hull_meV_per_atom": 69, "magnetic_order": "none"}, "notes_on_the_results": {"notes": ["The free electrons' plasma energy is 4.65 eV (5.4 across c and 2.6 along c). The plasmon is given for light polarised across c, where the crystal conducts best. That polarisation's ε₁ first rises through zero at 0.87 eV, but with an ε₂ of 36 that is too damped to count as a plasmon. The lowest zero that is sharp, or has little loss, is the plasmon at 22.38 eV.", "Up to 8 eV, the mean ε₂ of the transitions between bands has local peaks of 47 at 1.1 eV, 18 at 2.9 eV and 14 at 6.1 eV. For light polarised across c, the ε₂ of the transitions between bands is already over 1 at 0.3 eV, the lowest energy that is looked at, so no onset is given. A clear window, in which it stays under 1 just above the plasmon, is looked for only where the plasmon lies under 5 eV.", "At 633 nm, by axis, ε is −5.3 + 15i across c and 11 + 19i along c. Depending on the polarisation, it reflects 57% across c and 47% along c, a contrast of 10 points.", "Between 0.5 and 5 eV, a small sphere of it in water absorbs with its most prominent peak at 4.76 eV, where its cross-section for each volume is 47 μm² per μm³ and ε is 1.3 + 7.8i for the polarisation that absorbs most. The sphere's plasmon needs ε₁ near −3.5 and a small ε₂.", "From 1.47 eV to 2.19 eV, ε₁ is negative for one polarisation and positive for another, and that is the widest of several such stretches. But to count as hyperbolic it has to be larger in size than ε₂ in both, and no such range is 0.05 eV wide. Within that stretch it comes nearest at 1.80 eV, where ε is −8.1 + 20i across c and 11 + 16i along c."]}, "run_times": {"this_property": ["r²SCAN single point with independent-particle optics (8 atoms, 784 k-points, 102 bands, k·p interpolation between the k-points): 82 s on 4 vCPUs (AMD EPYC)."]}}